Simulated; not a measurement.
{"formula": "In", "space_group": "I4/mmm", "property": "sound speeds, the Debye temperature, and rough estimates of the thermal conductivity", "method": {"name": "Christoffel's equation for sound, starting from the crystal as relaxed in revTPSS", "program": "VASP 6.6.1", "run_in": "revTPSS", "by_quantity": ["Debye temperature, longitudinal speed of sound, transverse speed of sound: revTPSS, from the elastic constants"], "in_general": "The elastic constants, from strained cells in the ground state's own method, give the speeds and the Debye temperature. Cahill's model gives the conductivity of a glass, and Slack's formula a rough one for the crystal, with no scattering calculated and the anharmonicity guessed from Poisson's ratio. In our test on 51 measured crystals, with r²SCAN's elastic constants, Slack's was typically off by a factor of 2.6, either way. The ground state's own program gives the stresses. Our own scripts fit the elastic constants to them, and apply the published formulas."}, "values": {"longitudinal_sound_speed_of_a_polycrystal_in_km/s": 2.83, "shear_sound_speed_of_a_polycrystal_in_km/s": 1.16, "Debye_mean_of_the_sound_speeds_in_km/s": 1.29, "highest_sound_speed_in_any_direction_in_km/s": 3.12, "lowest_sound_speed_in_any_direction_in_km/s": 0.94, "acoustic_impedance_of_a_polycrystal_in_MRayl": 21.5, "Debye_temperature_from_the_elastic_constants_in_K": 131, "least_lattice_thermal_conductivity_at_300_K_by_Cahill's_model_in_W/(m_K)": 0.33, "lattice_thermal_conductivity_at_300_K_by_Slack's_formula_in_W/(m_K)": null}, "structure": {"cell": {"a": 3.171, "c": 4.994}, "sites": [["In", "2a", 0, 0, 0]], "relaxed_in": "revTPSS", "starting_structure": "a measured one from the Crystallography Open Database"}, "notes_on_the_results": {"notes": ["Sound, from the elastic constants by VASP's revTPSS: in a polycrystal 2.83 km/s lengthwise and 1.16 in shear, from a bulk modulus of 47.2 GPa, a shear modulus of 10.3 GPa and a density of 7.59 g/cm³. Its acoustic impedance is 21.5 MRayl.", "The three waves' speeds in km/s are 3.12, 1.09 and 0.94 along a; 2.72, 1.09 and 1.09 along c. Over all directions they range from 0.94 to 3.12.", "Debye temperature: 131 K, from a mean speed of 1.29 km/s, which is over the single crystal's directions and weights the slowest waves most.", "Cahill's model gives 0.33 W/(m K) at 300 K for the conductivity that its lattice would have as a glass, which is roughly the least that it could have.", "In revTPSS it is a metal, whose electrons carry and scatter heat, so Slack's estimate is left out."]}, "run_times": {"this_calculation": ["The learned potential PET-OMat, finite-difference Hessian to precondition DFT's relaxation, 4 runs (1 atom): 1 to 2 s each on 4 vCPUs (Intel Xeon), summing to 5 s.", "VASP, revTPSS relaxation in a fixed cell for the elastic constants, 4 runs (1 atom, 26×26×26 k-mesh, 1 step): 3.1 to 11 min each on 16 vCPUs, summing to 25 min.", "Together these used 6.6 vCPU-hours."]}}